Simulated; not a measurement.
{"formula": "USiO4", "space_group": "I4_1/amd", "property": "electric field gradients and quadrupole couplings", "method": {"name": "r²SCAN+U (U = 1 eV on uranium)", "program": "dft", "known_error": "In our tests on 74 crystals, none a known magnet or with a U, 83 quadrupole couplings lay typically 10% from the measured ones, but small ones can be far off, and in four salts with nearly degenerate d orbitals Fe's Mössbauer splittings were mostly 1.6 to 3 times too large."}, "notes": ["The gradients are for atoms at rest. Vzz is the tensor's principal value of largest size. A coupling is the size of eQVzz/h, for the isotope's tabulated quadrupole moment Q (Stone, IAEA, INDC(NDS)-0833, 2021).", "Spin–orbit coupling is left out, which can move the gradients at and beside U. In our tests it moved some heavy elements' by next to nothing, and Bi's in Bi₂Se₃ by over half.", "The gradients are those of the magnetic state, whose order, uneven filling of the orbitals or slight distortion can give a site a gradient or an asymmetry that the structure's symmetry forbids. Where it makes a site's atoms differ, the largest is given. An NQR line leaves out the hyperfine field of that order, which would split it.", "The remaining notes are on the crystal's structure and ground state.", "The ground state's moments on uranium are the spins alone, without the orbital moments that spin–orbit coupling brings. The real moments on uranium, and their order, may be quite different, or they may vanish.", "In our tests on UO₂, CeO₂ and CeF₃, the gap in r²SCAN+U was about 1 to 3 eV too narrow (against the measured gaps in Chen and Kaltsoyannis, J. Phys. Chem. C 126, 11426, 2022; Lukens et al., Chemical Science, 2023; and Itoh et al., Journal of Luminescence, 2009).", "With spin–orbit coupling a gap in r²SCAN+U is usually too narrow, so it needn't be nearer the real one than the gap without.", "r²SCAN+U can choose the wrong magnetic order, or give one to a crystal that really has none."], "caution": "The crystal's structure or ground state is in some doubt; see the notes after the results.", "values": {"sites": {"U": {"Vzz_1e21_V_per_m2": null}, "Si": {"Vzz_1e21_V_per_m2": -1.79, "asymmetry": 0.02}, "O": {"Vzz_1e21_V_per_m2": 5.08, "asymmetry": 0.28, "Vzz_axis": "towards a neighbouring Si", "isotope": "17O", "quadrupole_coupling_size_MHz": 3.14, "highest_NQR_line_MHz": 0.928}}}, "structure": {"origin_choice": 2, "cell": {"a": 6.989, "c": 6.286}, "sites": [["U", "4a", 0, 0.75, 0.125], ["Si", "4b", 0, 0.25, 0.375], ["O", "16h", 0, 0.0698, 0.209]], "relaxed_in": "r²SCAN+U (U = 1 eV on uranium)", "starting_structure": "a measured one from the Crystallography Open Database"}, "ground_state": {"method": "r²SCAN+U", "program": "dft", "energy_above_hull_meV_per_atom": 0, "magnetic_order": "antiferromagnetic"}, "notes_on_the_results": {"notes": ["In 10²¹ V/m², Vzz comes out as −22.7 (asymmetry 0.03) at U. That isn't given as a value, since the f shell may be partly filled, and this calculation can't be relied on for which of its orbitals are filled.", "By Löwdin's projections, O's p orbital along the axis of Vzz holds 1.60 electrons, and the two across it 1.72 each on average. These counts move charge from anions to cations, so they compare only between sites with like neighbours, and to about 0.03 electron. In our tests an imbalance of under 0.2 electron followed the gradient poorly.", "The remaining notes are on the crystal's structure and ground state.", "The electrons with a U may settle in several states, and this is the lowest that a search found in this cell."]}, "run_times": {"this_property": ["r²SCAN+U single point with electric field gradients (12 atoms, 256 k-points, spin-polarised): 59 s on 16 vCPUs (AMD EPYC).", "r²SCAN+U single point (12 atoms, 256 k-points, spin-polarised): 57 s on 16 vCPUs (AMD EPYC).", "Together these used 31 vCPU-minutes."]}}